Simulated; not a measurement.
{"step": "cyclo[C(CHCH3)CHCH(O)CHCH]* + O* → cyclo[C(CCH3)CHCH(O)CHCH]* + OH*", "face": "Ru(10-11)", "about": "Part of a network of reactions for the thermal atomic layer deposition of Ru on itself. The slab was cut from the crystal at rev-vdW-DF2's lattice (a = 2.711, c = 4.276 Å), and is 6.5 Å thick, with its lowest 50% of atoms held. In rev-vdW-DF2 its surface energy is 10% above that of the lowest face that was tried, (0001). In rev-vdW-DF2's tests of this slab with Cl, CO and an adatom, a finer k-mesh than the energies' moved an energy of adsorption by up to 0.02 eV (1.0%), a wider cell (where the site was the same) by 0.008 eV (0.4%), and more held layers by 0.09 eV (4.8%), where the percentages are of those energies' mean size.", "method": "Plane-wave PAW DFT in our DFT code. rev-vdW-DF2 made the structures and vibrations, from starts that learned potentials proposed, and r²SCAN+rVV10, optB88-vdW and RPBE are single points on those structures. optB88-vdW is close kin to rev-vdW-DF2, so their agreement shows little, and RPBE has no dispersion, so it binds large fragments too weakly. A star marks what is adsorbed. Each fragment is alone in its cell on a clean face, where a film that grows is crowded and rough. Energies are electronic, with no zero-point energy unless they say so. The slab is Ru56, with its lowest 28 atoms held, in a cell of 0.93 nm² by 22.5 Å, with a dipole correction. Its k-mesh is 2×2 shifted for structures and 3×3 for energies, which are extrapolated from a Gaussian smearing of 0.2 eV. Each energy had a search for lower electronic states. rev-vdW-DF2's also tested for a magnet, and the other methods have spin only where it found one. Wavenumbers are with the slab held still, so by the reduced mass the stretch of a bond to one of its atoms is too low, by up to about half where that atom is much the lighter. Reactants and products are each at their lowest found, and apart, from runs that aren't among those timed here. Atoms count as bonded within 1.22 times the sum of their covalent radii plus 0.1 Å, and hollows of different stacking aren't told apart.", "search": "The learned potential PET-MAD began 18 scans and 40 guesses with the bonds half made, and refined the lowest, which it also tried at 24 other places. Another learned potential climbed from 32 copies of the lowest tops. DFT tried 3 of the lowest paths, and a lower one may exist. Moves between sites and conformers are taken to be faster than the step. One calculator jumped between all these structures, which is the likely cause of any warning on its trajectory's energy.", "known_errors": ["Against 15 barriers of small molecules on Ru, Rh, Ir and NiAl, derived from measurements (three are those of functionals that match molecular beams, one of them RPBE), the mean absolute error was 0.41 eV (46% of the mean size) in rev-vdW-DF2, 0.50 (55%) in r²SCAN+rVV10, 0.35 (39%) in optB88-vdW and 0.16 (18%) in RPBE. On average rev-vdW-DF2 put the 7 from the gas 0.56 eV (77%) too low, the 5 splittings on the surface 0.29 eV (31%) too low and the 3 recombinations 0.28 eV (22%) too high. In rev-vdW-DF2, 29 differences between them of over 0.2 eV (0.87 on average) were 58% off, and 86% had the right sign. So rev-vdW-DF2 missed our pass mark (0.2 eV and 25%, with differences under 50% off and 85% right in sign). RPBE met it. Trends between faces are barely tested. No measured case had a halogen, a precursor or a large ligand, or was on Mo or a silicide.", "A random 162 steps were searched again on PET-MAD alone, about three times as hard and from another seed. In rev-vdW-DF2 its top was over 0.1 eV lower (about 14% of a typical barrier) in 24, and that much higher in 11. Only 10 of the lower ones were converged saddles that lead to the products, and those were at most 0.5 eV lower.", "As a test of the program alone, VASP made r²SCAN+rVV10 single points on the same structures for 1099 steps of smaller fragments without spin. Its barriers differed from our DFT code's by a mean 0.004 eV (0.6% of their mean size), and by at most 0.03."], "outcome": "The top is a saddle that was converged on DFT's forces, with a negative curvature along its mode. DFT relaxations from its two sides gave the structures before and after it. Those could stop at 0.05 eV/Å, so either may be a shelf and no true minimum.", "top_above_the_reactants_eV": {"rev-vdW-DF2": 1.4, "r²SCAN+rVV10": 1.48, "optB88-vdW": 1.46, "RPBE": 1.48, "range": "0.08 eV, 5% of their mean size (0.08 eV without RPBE)"}, "reaction_energy_eV": {"rev-vdW-DF2": 0.36, "r²SCAN+rVV10": 0.35, "optB88-vdW": 0.42, "RPBE": 0.4, "range": "0.07 eV, 18% of their mean size (0.07 eV without RPBE)", "signs": "agree"}, "rates": {"about": "By transition-state theory, at kT/h over the highest in free energy of the top and the two sides, with no tunnelling, diffusion or count of equivalent paths. Where two fragments meet, a constant is per site, and is to be multiplied by both coverages. The adsorbate's atoms vibrate harmonically on a rigid slab, with imaginary modes and those under 50 cm⁻¹ raised to that, which understates the entropy of what is loosely bound.", "°C": [200, 300, 400], "forward": {"rev-vdW-DF2_zero_point_change_to_the_top_eV": -0.15, "rev-vdW-DF2_prefactor_over_the_top_at_300_°C_per_s": "6.7e+12", "log10_rate_constant_per_s": {"rev-vdW-DF2": [-0.6, 1.8, 3.5], "r²SCAN+rVV10": [-1.5, 1.1, 2.9], "optB88-vdW": [-1.3, 1.3, 3.0], "RPBE": [-1.5, 1.1, 2.9], "range": [0.9, 0.7, 0.6], "range_without_RPBE": [0.9, 0.7, 0.6]}}, "backward": {"rev-vdW-DF2_zero_point_change_to_the_top_eV": -0.09, "rev-vdW-DF2_prefactor_over_the_top_at_300_°C_per_s": "4.2e+12", "log10_rate_constant_per_s": {"rev-vdW-DF2": [2.5, 4.3, 5.5], "r²SCAN+rVV10": [1.5, 3.4, 4.8], "optB88-vdW": [2.4, 4.2, 5.5], "RPBE": [2.1, 3.9, 5.2], "range": [1.0, 0.9, 0.7], "range_without_RPBE": [1.0, 0.9, 0.7]}}}, "in_rev-vdW-DF2": {"apart": {"cyclo[C(CHCH3)CHCH(O)CHCH]*": "C to 2 Ru; C to 1 Ru (×4); O to 2 Ru", "O*": "O to 3 Ru", "cyclo[C(CCH3)CHCH(O)CHCH]*": "C to 2 Ru; C to 1 Ru (×4); O to 2 Ru", "OH*": "O to 3 Ru"}, "along_the_path": {"before": {"eV_against_the_top_on_the_structures_mesh": -1.44, "parting_C5–H6_Å": 1.1, "forming_H6–O17_Å": 2.91, "bonded": "C to 1 Ru (×5); O to 2 Ru; O to 3 Ru"}, "top": {"eV_against_the_top_on_the_structures_mesh": 0.0, "parting_C5–H6_Å": 1.6, "forming_H6–O17_Å": 1.3, "bonded": "C to 2 Ru; H to 1 Ru; C to 1 Ru (×4); O to 2 Ru; O to 3 Ru"}, "after": {"eV_against_the_top_on_the_structures_mesh": -0.64, "parting_C5–H6_Å": 2.76, "forming_H6–O17_Å": 0.98, "bonded": "C to 2 Ru; C to 1 Ru (×4); O to 2 Ru (×2)"}}, "at_the_top": {"bonds_to_the_slab_Å": {"C5–Ru(s)": [2.17, 2.2], "H6–Ru(s)": [1.83], "C7–Ru(s)": [2.21], "C8–Ru(s)": [2.32], "C10–Ru(s)": [2.16], "O14–Ru(s)": [2.08, 2.08], "C15–Ru(s)": [2.13], "O17–Ru(s)": [2.1, 2.11, 2.16]}, "own_bonds_Å": {"C1–C5": 1.51, "C5–C7": 1.45, "C7–C8": 1.45, "C8–C10": 1.47, "C10–C12": 1.53, "C12–O14": 1.45, "C7–C15": 1.48, "C12–C15": 1.52}, "bader_charge_e": -1.75, "bader_charges_e": {"C1": 0.03, "C5": -0.34, "C7": -0.09, "C8": -0.15, "C10": -0.14, "C12": 0.46, "O14": -0.97, "C15": -0.15, "O17": -0.92}, "work_function_eV": {"clean": 5.2, "with_it": 4.35}, "d_band_centre_of_the_bonded_atoms_when_clean_eV": -1.38, "largest_move_of_a_slab_atom_Å": 0.16, "wavenumbers_cm-1": "1573i 125 140 160 182 213 237 265 288 326 345 362 411 423 450 467 511 568 596 638 702 754 837 863 909 915 940 947 968 980 1024 1036 1044 1164 1173 1240 1250 1254 1276 1347 1361 1400 1414 1504 2830 2886 2941 2965 3012 3032 3066", "structure_Å": "C1 0.00 0.00 2.74; H2 0.94 -0.30 2.25; H3 -0.16 -0.67 3.60; H4 0.13 1.02 3.13; C5 -1.17 -0.08 1.79; H6 -1.76 -1.57 1.79; C7 -2.37 0.71 2.00; C8 -2.38 2.15 2.08; H9 -1.60 2.75 2.56; C10 -3.77 2.61 1.91; H11 -4.06 3.55 2.39; C12 -4.65 1.39 2.21; H13 -4.91 1.36 3.29; O14 -5.93 1.40 1.53; C15 -3.75 0.22 1.82; H16 -3.99 -0.75 2.28; O17 -2.29 -2.69 1.40; Ru(s) -1.36 1.38 0.15; Ru(s) -1.33 -1.33 0.03; Ru(s) -3.64 2.79 -0.24; Ru(s) -6.29 2.82 0.06; Ru(s) -6.29 -0.01 0.04; Ru(s) -3.67 0.03 -0.29; Ru(s) -3.59 -2.68 -0.25; Ru(s) -1.40 -4.05 0.05"}}, "run_times": ["a search for a fragment's poses with the learned potential PET-MAD (72 atoms): 539 s on 16 vCPUs (Intel Xeon).", "a search for a step's saddles with the learned potential PET-MAD (73 atoms): 1,947 s on 16 vCPUs (Intel Xeon).", "rev-vdW-DF2 search for a saddle and its ends in our DFT code, with the learned potential PET-MAD choosing the steps (73 atoms): 836 s on 16 vCPUs (AMD EPYC).", "rev-vdW-DF2 relaxation of a slab in our DFT code (56 atoms): 27 s on 16 vCPUs (AMD EPYC).", "rev-vdW-DF2 single point on a slab in our DFT code, with a search for lower electronic states, 3 runs (56 to 73 atoms): 19 to 512 s each on 16 vCPUs (AMD EPYC, Intel Xeon).", "r²SCAN+rVV10 single point on a slab in our DFT code, with a search for lower electronic states, 2 runs (56 to 73 atoms): 134 to 151 s each on 16 vCPUs (AMD EPYC).", "optB88-vdW single point on a slab in our DFT code, with a search for lower electronic states, 2 runs (56 to 73 atoms): 45 to 116 s each on 16 vCPUs (AMD EPYC, Intel Xeon).", "RPBE single point on a slab in our DFT code, with a search for lower electronic states, 2 runs (56 to 73 atoms): 58 to 65 s each on 16 vCPUs (Intel Xeon).", "searches for saddles and their ends with a learned potential, and not DFT (73 atoms): 16 s on one shared H100.", "rev-vdW-DF2 force constants of an adsorbate by finite differences in our DFT code, 3 runs (73 atoms): 323 to 903 s each on 16 vCPUs (AMD EPYC, Intel Xeon)."]}